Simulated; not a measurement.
{"formula": "Zn3GaAlSe6", "space_group": "R3", "property": "point defect", "of": {"defect": "Ga on Al's site"}, "method": {"name": "DD-RSH-CAM supercell at one k-point, with the atoms held where r²SCAN left them after a search in PBEsol, and corrected for its size", "program": "VASP 6.6.1, with our DFT code for the band gap and the permittivities, and pydefect 0.10.1 for the correction"}, "notes": ["Charges from +2 to −2 were calculated, in a supercell of 55 atoms whose images lie 10.2 Å apart. There, at one mean-value k-point, away from Γ, VASP relaxed 16 defect structures with PBEsol, and then, with r²SCAN, the best at each charge that the defect held. A relaxation stops, often at its first step in the second functional, once it is predicted to gain under 4 meV more in the first or 8 meV in the second, and that gain is counted. One that runs out of steps may have up to 50 meV left. The size correction (after Kumagai and Oba) uses a static permittivity of 9.0 to 9.7 by axis.", "VASP then ran DD-RSH-CAM on four of the defect's structures and on the perfect cell, with the atoms held. Those are the states that were stable in r²SCAN or might become so, and the hybrid hasn't tested any other charge. The valence-band top is the perfect cell's highest level, moved by r²SCAN's step from its k-point to the true top, and the gap of 3.1 eV is DD-RSH-CAM's by our DFT code. DD-RSH-CAM's share of exact exchange falls from 100% at short range to 16% at long range, which is the inverse of the crystal's electronic permittivity, and is half way between at 0.4 Å.", "An electron that might trap itself beside it wasn't sought. Only the nearest neighbours are listed, so longer bonds may be left out.", "The remaining notes are on the crystal's structure and ground state.", "The gap in r²SCAN is typically 20 to 30% too narrow, by our tests."], "caution": "Some of these results are doubtful; see the notes after them.", "structure": {"cell": {"a": 6.867, "c": 19.354}, "sites": [["Zn", "9b", 0.0057, 0.3154, 0], ["Ga", "3a", 0, 0, 0.1647], ["Al", "3a", 0, 0, 0.5006], ["Se", "3a", 0, 0, 0.2907], ["Se", "3a", 0, 0, 0.6261], ["Se", "3a", 0, 0, 0.9478], ["Se", "9b", 0.0005, 0.3363, 0.127]], "relaxed_in": "r²SCAN", "starting_structure": "a calculated one, made by putting other elements into a structure from the Materials Project or the Crystallography Open Database and relaxing it with the learned potential PET-OMat"}, "values": {"host_band_gap_eV": 3.12, "stable_charges": [1, 0], "transition_levels": [{"charges": "+1/0", "above_valence_band_eV": 0.04, "below_conduction_band_eV": 3.09}]}, "ground_state": {"method": "r²SCAN", "program": "our DFT code", "energy_above_hull_meV_per_atom": 22, "magnetic_order": "none"}, "notes_on_the_results": {"notes": ["As the Fermi level rises through the gap, the defect's charge goes from +1 to 0. (+1/0) lies 0.04 eV above the valence-band top and 3.09 eV below the conduction-band bottom. No negative state was found to be stable in the gap (though the crossing (0/−1) lies only 0.42 eV inside the conduction band).", "Counting from the valence-band top, the study from r²SCAN's energies, in HSE06's gap of 2.6 eV, has (+1/0) at 0.07 eV. That puts (+1/0) 2.51 eV below HSE06's conduction-band bottom. That study's energy at a charge of +1 isn't plain r²SCAN's, whose self-interaction tends to spread a carrier. The trapped hole's energy is taken from its orbital, as calculated in the same structure without that carrier.", "At a charge of 0, it has 4 Se at 2.42 to 2.45 Å, where Al had 4 Se at 2.41 Å. At a charge of +1, with one unpaired electron and 65% of the atoms' spin on one Se, it has 4 Se at 2.42 to 2.45 Å, where Al had 4 Se at 2.41 Å.", "The level (+1/0) lies so near the valence-band top that the charge +1 may not be stable."], "on_the_method": {"known_error": "This sort of defect wasn't checked systematically, but donors' levels deeper than 0.1 eV were 0.4 eV from measured ones on average, and anion vacancies' 0.2 eV."}}, "run_times": {"this_property": ["Our DFT code, r²SCAN DFPT permittivity and Born charges with their ground state (11 atoms, 4×4×4 k-mesh, further k-points of its own for the field's response): 50 s on 16 vCPUs (AMD EPYC).", "Our DFT code, RPA@r²SCAN dielectric matrix at one q-point with its ground state (11 atoms, 4 k-points, 1,099 empty bands, 150 eV screening cutoff): 46 s on 16 vCPUs (Intel Xeon).", "Our DFT code, DD-RSH-CAM single point (11 atoms, 50 k-points): 63 s on 16 vCPUs (AMD EPYC).", "Our DFT code, DD-RSH-CAM's screened stand-in single point with band energies (11 atoms, 50 k-points, bands at 2 k-points): 2.1 min on 16 vCPUs (AMD EPYC).", "Our DFT code, r²SCAN single point (11 atoms, 50 k-points): 6 s on 4 vCPUs (AMD EPYC).", "Our DFT code, HSE06 single point with band energies (11 atoms, 50 k-points, bands at 2 k-points): 2.1 min on 16 vCPUs (Intel Xeon).", "Our DFT code, r²SCAN single point with band energies (11 atoms, 81 k-points, bands at 4 k-points): 8 s on 4 vCPUs (AMD EPYC).", "Our DFT code, r²SCAN DFPT Γ-point phonons, permittivity and Born charges with their ground state (11 atoms, 4×4×4 k-mesh, further k-points of its own for the field's response): 84 s on 16 vCPUs (AMD EPYC).", "pydefect, finite-size charge corrections, 21 runs: 2 to 4 s each on 4 vCPUs, summing to 47 s.", "Its runs, timed or not, include those on the perfect crystal, and the semilocal search for the defect's structures."]}}